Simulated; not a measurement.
{"formula": "Ni2MnTe3", "space_group": "C2/m", "property": "plasma frequency and Fermi velocity", "method": {"name": "r²SCAN", "program": "The DFT code and BoltzTraP2 26.3.1", "known_error": "In our tests on 28 metals, its plasma frequencies missed the measured ones by 13% in the median and were mostly too high, most of all in the magnets Fe and FeSn, at 1.7 and 2.6 times the measured."}, "notes": ["BoltzTraP2 interpolated the bands from 557 irreducible k-points. The sums over the Fermi surface are at 300 K, without spin–orbit coupling. The plasma frequency is Drude's, unscreened. All electrons are taken to have one mean free path λ, which isn't calculated. Correlations that make electrons heavier are left out.", "These are the figures of the magnetic order that is given, and can change much with that order.", "The remaining notes are on the crystal's structure and ground state.", "r²SCAN can give a metal moments that are too large, or that the real one lacks, and can choose the wrong order."], "caution": "The crystal's structure or ground state is in some doubt; see the notes after the results.", "structure": {"cell": {"a": 19.72, "b": 3.915, "c": 6.997, "beta": 97.87}, "sites": [["Ni", "4i", 0.047, 0, 0.1587], ["Ni", "4i", 0.2842, 0, 0.5909], ["Mn", "4i", 0.3497, 0, 0.9555], ["Te", "4i", 0.0794, 0, 0.8298], ["Te", "4i", 0.2537, 0, 0.2298], ["Te", "4i", 0.4122, 0, 0.635]], "relaxed_in": "r²SCAN", "starting_structure": "a calculated one from the Alexandria database"}, "values": {"plasma_frequency_eV": 2.99, "rms_fermi_velocity_1e5_m_per_s": 3.43, "resistivity_times_mean_free_path_1e-16_ohm_m2": 20.1, "lowest_plasma_frequency_eV": 2.0, "highest_plasma_frequency_eV": 4.05, "resistivity_times_mean_free_path_along_best_axis_1e-16_ohm_m2": 11.4, "resistivity_times_mean_free_path_along_worst_axis_1e-16_ohm_m2": 42.7, "spin_polarisation_of_current_percent": 21}, "ground_state": {"method": "r²SCAN", "program": "dft", "energy_above_hull_meV_per_atom": 64, "magnetic_order": "ferrimagnetic"}, "notes_on_the_results": {"notes": ["The plasma frequency is 4.05 eV along b, 2.53 at 2° from c and 2.00 at 2° from the normal to the bc plane, with a root mean square of 2.99.", "The resistivity times λ is 11.4 × 10⁻¹⁶ Ω m² along b, 26.6 along c and 42.7 normal to the bc plane, with a harmonic mean of 20.1.", "The mean plasma frequency is 2.32 eV for the majority spin and 1.88 eV for the minority spin, which add in squares. In these sums the two spins have 0.34 and 0.31 states per eV and atom, with root-mean-square velocities of 3.67 and 3.14 × 10⁵ m/s. With one relaxation time, the current's spin polarisation is 21%, in favour of the majority spin.", "The remaining notes are on the crystal's structure and ground state.", "Another structure of this formula, one from OQMD in space group P2_1/m, lies 16 meV per atom below the crystal."]}, "run_times": {"this_property": ["r²SCAN single point with band energies, 6 runs (12 atoms, 400 k-points, spin-polarised): from 36 s (bands at 82 k-points) to 2.3 min (bands at 279 k-points) on 16 vCPUs, summing to 6.7 min.", "BoltzTraP2, band interpolation and Boltzmann transport, 3 runs (12 atoms, 17 bands): from 3 s (82 irreducible k-points) to 4 s (557 irreducible k-points) on 4 vCPUs (Intel Xeon), summing to 11 s.", "Together these used 1.8 vCPU-hours."]}}